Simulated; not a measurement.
{"formula": "Ba3NiSb2O9", "space_group": "P6_3/mmc", "property": "effective masses", "method": {"name": "r²SCAN+U without spin–orbit coupling or phonons, as the bare bands' conductivity masses, averaged over each edge's carriers at 300 K", "program": "The DFT code and BoltzTraP2 26.3.1", "known_error": "We have no test on magnets, whose masses depend strongly on the functional and the U."}, "notes": ["A carrier's mass is the harmonic mean over directions.", "The distance to the next band is the least at one k-point, among the states within 0.1 eV of the edge.", "The masses are averaged over magnetic domains.", "The moments are held in their order, which a real crystal may have lost at 300 K. Another order, even of nearly the same energy, can halve or double a heavy mass.", "These masses can depend strongly on the U, and with the same U two codes differed by a quarter in one of our tests. Real carriers in such a crystal may hop as small polarons, which are left out.", "The remaining notes are on the crystal's structure and ground state.", "In our tests on oxides of divalent Mn or Ni, the gap in r²SCAN with a U was mostly too narrow, by up to 1.8 eV.", "r²SCAN+U can choose the wrong magnetic order, or give one to a crystal that really has none."], "caution": "The crystal's structure or ground state is in some doubt; see the notes after the results.", "values": {"electron_mass_mₑ": 0.38, "electron_masses_by_direction_mₑ": {"in the ab plane": 0.39, "along c": 0.36}, "electron_density_of_states_mass_mₑ": 0.37, "effective_density_of_conduction_states_at_300_K_per_cm3": 5.7e+18, "distance_to_the_next_conduction_band_of_its_spin_eV": 0.4, "hole_mass_mₑ": 2.1, "hole_masses_by_direction_mₑ": {"in the ab plane": 1.5, "along c": 16}, "hole_density_of_states_mass_mₑ": 5.4, "effective_density_of_valence_states_at_300_K_per_cm3": 3.2e+20, "distance_to_the_next_valence_band_of_its_spin_eV": 0.0}, "structure": {"cell": {"a": 5.85, "c": 14.449}, "sites": [["Ba", "2b", 0, 0, 0.25], ["Ba", "4f", "1/3", "2/3", 0.0876], ["Ni", "2a", 0, 0, 0], ["Sb", "4f", "1/3", "2/3", 0.6513], ["O", "6h", 0.5183, 0.0366, 0.25], ["O", "12k", 0.1689, 0.3378, 0.5838]], "relaxed_in": "r²SCAN+U (U = 2.4 eV on Ni)", "starting_structure": "a calculated one from the Materials Project"}, "ground_state": {"method": "r²SCAN+U", "program": "dft", "energy_above_hull_meV_per_atom": 0, "magnetic_order": "antiferromagnetic"}, "notes_on_the_results": {"notes": ["The magnetic cell is twice as large as the crystal's primitive cell. That folds the bands, so the next band can be the same one, brought from another wavevector.", "The remaining notes are on the crystal's structure and ground state.", "A non-collinear magnetic order, of which none was calculated, is likely to be lower."]}, "run_times": {"this_property": ["r²SCAN+U single point with band energies, 9 runs (60 atoms, 72 k-points, spin-polarised): from 58 s (bands at 18 k-points) to 5.3 min (bands at 160 k-points) on 16 vCPUs (AMD EPYC), summing to 30 min.", "BoltzTraP2, band interpolation and Boltzmann transport (60 atoms, 48 bands, 410 irreducible k-points): 11 s on 4 vCPUs (AMD EPYC).", "Together these used 8.0 vCPU-hours."]}}